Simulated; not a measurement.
{"material": "amorphous P₀.₉B₀.₁O₂.₄ on Ge", "family": "amorphous insulators on silicon, germanium and other cubic channels", "design": {"channel": "Ge", "host": "P", "guest": "B", "share": 0.1, "nitrogen": 0}, "what": "one periodic stack of amorphous P₀.₉B₀.₁O₂.₄ and Ge(001), with two interfaces", "formula": "B4Ge88O112P36", "method": "A stack is periodic, with two abrupt interfaces on Ge(001), and has no native oxide, interlayer, hydrogen or fixed charge. The insulator has just enough extra anions to take the electrons of the faces' cut bonds. The insulator was melted and quenched between the faces by the learned potential PET-MAD, with every mass set to 25 u, under restraints that keep the channel whole, its back bonds free of anions, the anions apart and the film unpolarised. Then r²SCAN relaxed it for up to about eight steps at one k-point, with the channel's inner planes held, and lined up the two sides by the potentials at their atoms. The insulator's edges are medians over 5 cells of the glass alone, which PET-MAD quenched and r²SCAN relaxed. They are from PBE0 with 1/ε∞ of exact exchange, in one snapshot of PET-MAD's zero-point and 300 K vibrations. The channel's edges are HSE06's at r²SCAN's lattice, with the valence edge raised as spin–orbit coupling raises r²SCAN's. The code is our DFT code, but for the channel's lattice and spin–orbit shift and the glass's ε∞, which are VASP's.", "check_against_measurements": {"summary": "This method failed its check, against internal photoemission from one group on 12 channels and photoemission from seven groups on silicon. Between channels, a change in the insulator's conduction edge over the channel's valence edge was 0.68 eV off (root mean square), where 0.5 was allowed and predicting no change gives 0.70. A change of insulator was 0.69 eV off for electrons, against 0.64, and 0.87 for holes, against 0.92. Without silica, both were about twice as far off as predicting no change. Against internal photoemission, the conduction edges of insulators other than silica lay 0.5 eV too low on silicon, on average, and 0.5 eV too high on germanium. Barriers for holes were 0.7 eV too high on average, and Al₂O₃'s and HfO₂'s on silicon 0.9 to 2.3 eV too high. Nine of the alloy channels weren't compared, SiGe among them. The channel's gap, which the barrier for electrons subtracts, is unchecked, as are the density, the permittivity and the bonds.", "properties": {}}, "caveats": ["The potential feels no long-range field, and it sets where the ions near the interface end up, and so the interface's dipole. Melting eight pairs again in r²SCAN moved their mean barriers by up to 0.7 eV, and the standard errors leave that out.", "A stack has a gap if r²SCAN gives it over 0.3 eV at its one k-point. The others are averaged in, and the mean is unsound if they are the majority.", "By our own rule, a cell is partly crystallised if its cations' strongest Bragg peak is over half a perfect crystal's. Glassy ones have 0.15 to 0.4 of it, and some lie between.", "The hybrid's gaps of these glasses can miss those of real films by about 2 eV either way. Silica's is 9.9 eV against a measured 8.9 (Afanas'ev and Stesmans, 2000)."], "this_stack": {"electron_barrier_ev": 6.068, "hole_barrier_ev": 2.938, "r2scan_gap_at_one_k_point_ev": 0.025}, "mean_of_all_stacks": {"electron_barrier_ev": 4.708, "hole_barrier_ev": 4.3, "percent_with_a_gap": 60.0}, "partly_crystallised": false, "strongest_bragg_peak_of_the_cations": 0.201, "mean_atom_of_the_channel_faces": {"bonds_to_insulator_anions": 2.062, "bonds_to_insulator_cations": 0.0, "bonds_along_the_face": 0.0, "share_with_under_four_bonds": 0.062}, "largest_force_left_ev_angstrom": 0.256, "quench_ps": 13.8, "structure_from_learned_potential": {"lattice_angstrom": [[11.361, 0.0, 0.0], [0.0, 11.361, 0.0], [0.0, 0.0, 39.771]], "sites_fractional": [["Ge", 0.9626, 0.9888, 0.3606], ["Ge", 0.2521, 0.3214, 0.3698], ["Ge", 0.032, 0.5488, 0.3495], ["Ge", 0.2453, 0.7432, 0.3511], ["Ge", 0.5133, 0.0272, 0.3559], ["Ge", 0.7239, 0.2321, 0.3569], ["Ge", 0.482, 0.4938, 0.3556], ["Ge", 0.7814, 0.7892, 0.3582], ["Ge", 0.1279, 0.3815, 0.3207], ["Ge", 0.3623, 0.1441, 0.3255], ["Ge", 0.1253, 0.8932, 0.3235], ["Ge", 0.3745, 0.6232, 0.3171], ["Ge", 0.6245, 0.381, 0.322], ["Ge", 0.8681, 0.1251, 0.3212], ["Ge", 0.6267, 0.8811, 0.3223], ["Ge", 0.8775, 0.6491, 0.319], ["Ge", 0.0007, 0.2494, 0.2871], ["Ge", 0.257, 0.009, 0.2868], ["Ge", 0.0104, 0.7627, 0.2846], ["Ge", 0.2512, 0.4978, 0.2836], ["Ge", 0.5001, 0.2503, 0.2867], ["Ge", 0.7483, 0.0005, 0.2849], ["Ge", 0.5045, 0.7526, 0.2859], ["Ge", 0.7544, 0.5054, 0.2874], ["Ge", 0.125, 0.125, 0.2499], ["Ge", 0.375, 0.375, 0.2499], ["Ge", 0.125, 0.625, 0.2499], ["Ge", 0.375, 0.875, 0.2499], ["Ge", 0.625, 0.125, 0.2499], ["Ge", 0.875, 0.375, 0.2499], ["Ge", 0.625, 0.625, 0.2499], ["Ge", 0.875, 0.875, 0.2499], ["Ge", 0.0, 0.0, 0.2142], ["Ge", 0.25, 0.25, 0.2142], ["Ge", 0.0, 0.5, 0.2142], ["Ge", 0.25, 0.75, 0.2142], ["Ge", 0.5, 0.0, 0.2142], ["Ge", 0.75, 0.25, 0.2142], ["Ge", 0.5, 0.5, 0.2142], ["Ge", 0.75, 0.75, 0.2142], ["Ge", 0.125, 0.375, 0.1785], ["Ge", 0.375, 0.125, 0.1785], ["Ge", 0.125, 0.875, 0.1785], ["Ge", 0.375, 0.625, 0.1785], ["Ge", 0.625, 0.375, 0.1785], ["Ge", 0.875, 0.125, 0.1785], ["Ge", 0.625, 0.875, 0.1785], ["Ge", 0.875, 0.625, 0.1785], ["Ge", 0.0, 0.25, 0.1428], ["Ge", 0.25, 0.0, 0.1428], ["Ge", 0.0, 0.75, 0.1428], ["Ge", 0.25, 0.5, 0.1428], ["Ge", 0.5, 0.25, 0.1428], ["Ge", 0.75, 0.0, 0.1428], ["Ge", 0.5, 0.75, 0.1428], ["Ge", 0.75, 0.5, 0.1428], ["Ge", 0.125, 0.125, 0.1071], ["Ge", 0.375, 0.375, 0.1071], ["Ge", 0.125, 0.625, 0.1071], ["Ge", 0.375, 0.875, 0.1071], ["Ge", 0.625, 0.125, 0.1071], ["Ge", 0.875, 0.375, 0.1071], ["Ge", 0.625, 0.625, 0.1071], ["Ge", 0.875, 0.875, 0.1071], ["Ge", 0.0027, 0.9954, 0.0709], ["Ge", 0.2529, 0.2476, 0.073], ["Ge", 0.0031, 0.4993, 0.0705], ["Ge", 0.2466, 0.7582, 0.0713], ["Ge", 0.51, 0.992, 0.0714], ["Ge", 0.7547, 0.2434, 0.0691], ["Ge", 0.5057, 0.4934, 0.0705], ["Ge", 0.7552, 0.7508, 0.0703], ["Ge", 0.1322, 0.3709, 0.0371], ["Ge", 0.3749, 0.1133, 0.0405], ["Ge", 0.1269, 0.877, 0.0316], ["Ge", 0.3859, 0.6398, 0.0405], ["Ge", 0.629, 0.3649, 0.0313], ["Ge", 0.8722, 0.1052, 0.0338], ["Ge", 0.6442, 0.8845, 0.0328], ["Ge", 0.8823, 0.6264, 0.0343], ["Ge", 0.0276, 0.2184, 0.0057], ["Ge", 0.2436, 0.0237, 0.9993], ["Ge", 0.9852, 0.7685, 0.9962], ["Ge", 0.2665, 0.5082, 0.0082], ["Ge", 0.4899, 0.2224, 0.9998], ["Ge", 0.7745, 0.9731, 0.9838], ["Ge", 0.5371, 0.7283, 0.0038], ["Ge", 0.7407, 0.5185, 0.9993], ["O", 0.2065, 0.3208, 0.5287], ["P", 0.0413, 0.3684, 0.7779], ["O", 0.5443, 0.7642, 0.4131], ["P", 0.1738, 0.6693, 0.9573], ["O", 0.1195, 0.3033, 0.901], ["O", 0.0898, 0.8624, 0.5803], ["O", 0.7327, 0.3793, 0.9138], ["O", 0.8447, 0.3033, 0.6635], ["O", 0.0115, 0.3285, 0.4985], ["P", 0.1946, 0.0724, 0.3904], ["O", 0.3276, 0.4336, 0.9202], ["P", 0.0764, 0.371, 0.5324], ["O", 0.311, 0.8175, 0.5727], ["O", 0.9472, 0.0019, 0.6046], ["O", 0.4688, 0.9621, 0.8572], ["O", 0.5226, 0.1088, 0.9687], ["O", 0.5514, 0.429, 0.6451], ["O", 0.4164, 0.6318, 0.908], ["O", 0.5409, 0.6592, 0.853], ["P", 0.8609, 0.3474, 0.6261], ["O", 0.5328, 0.2377, 0.7802], ["P", 0.5645, 0.8566, 0.9378], ["O", 0.6109, 0.9895, 0.5548], ["O", 0.6621, 0.1867, 0.6668], ["O", 0.0253, 0.0364, 0.9467], ["O", 0.2537, 0.194, 0.3966], ["O", 0.4822, 0.8619, 0.7695], ["O", 0.3381, 0.9859, 0.8057], ["O", 0.8338, 0.1018, 0.5629], ["O", 0.3917, 0.5076, 0.9764], ["O", 0.9022, 0.3147, 0.768], ["P", 0.1916, 0.0419, 0.4652], ["O", 0.3938, 0.3809, 0.3735], ["O", 0.4795, 0.9585, 0.3948], ["O", 0.7379, 0.1872, 0.7907], ["O", 0.0127, 0.3311, 0.5616], ["O", 0.6033, 0.0439, 0.7697], ["O", 0.7102, 0.0685, 0.6085], ["P", 0.0459, 0.4216, 0.4133], ["O", 0.5816, 0.7753, 0.9066], ["B", 0.5959, 0.6727, 0.3962], ["O", 0.2034, 0.6227, 0.9204], ["O", 0.1972, 0.7417, 0.6247], ["O", 0.5826, 0.1158, 0.8264], ["O", 0.903, 0.1401, 0.5069], ["O", 0.1571, 0.5524, 0.9781], ["O", 0.1743, 0.414, 0.4003], ["O", 0.5386, 0.4023, 0.9403], ["O", 0.9428, 0.3221, 0.8603], ["O", 0.8863, 0.2306, 0.6055], ["P", 0.301, 0.5562, 0.8993], ["P", 0.8011, 0.175, 0.6758], ["O", 0.3225, 0.0123, 0.9604], ["P", 0.3556, 0.8611, 0.7851], ["O", 0.2954, 0.1152, 0.4693], ["O", 0.7001, 0.8422, 0.7586], ["O", 0.8759, 0.8581, 0.9798], ["O", 0.0692, 0.4489, 0.7507], ["P", 0.5397, 0.6572, 0.8891], ["B", 0.8278, 0.4263, 0.9321], ["P", 0.4291, 0.3594, 0.6487], ["P", 0.5591, 0.333, 0.7537], ["O", 0.6251, 0.5664, 0.9078], ["O", 0.3613, 0.774, 0.3801], ["O", 0.3973, 0.3107, 0.5515], ["O", 0.0729, 0.1555, 0.4638], ["O", 0.5995, 0.2642, 0.7204], ["P", 0.4068, 0.4074, 0.9511], ["P", 0.4273, 0.8408, 0.4097], ["O", 0.1513, 0.6599, 0.5666], ["O", 0.0011, 0.2856, 0.4059], ["O", 0.2638, 0.822, 0.7629], ["P", 0.8441, 0.0965, 0.6059], ["O", 0.3697, 0.799, 0.8221], ["P", 0.9018, 0.0348, 0.5351], ["P", 0.5992, 0.9979, 0.8449], ["O", 0.4944, 0.0441, 0.6113], ["O", 0.7096, 0.6838, 0.3851], ["O", 0.1645, 0.07, 0.5994], ["O", 0.2621, 0.7482, 0.9722], ["O", 0.4015, 0.1584, 0.9152], ["B", 0.2968, 0.3768, 0.5452], ["O", 0.7913, 0.3776, 0.8193], ["O", 0.3621, 0.8565, 0.4407], ["P", 0.0735, 0.9973, 0.5849], ["P", 0.9356, 0.1276, 0.9433], ["O", 0.0748, 0.0992, 0.3731], ["O", 0.6329, 0.6217, 0.9859], ["O", 0.8682, 0.5343, 0.8592], ["P", 0.9931, 0.3077, 0.8969], ["O", 0.8141, 0.4832, 0.9614], ["O", 0.5109, 0.0641, 0.701], ["O", 0.0913, 0.5066, 0.5263], ["P", 0.5541, 0.1789, 0.6921], ["O", 0.489, 0.9587, 0.9244], ["O", 0.6777, 0.9941, 0.8737], ["O", 0.9951, 0.453, 0.8109], ["O", 0.0468, 0.7189, 0.9557], ["P", 0.4893, 0.3007, 0.5797], ["O", 0.9362, 0.4475, 0.6215], ["P", 0.6319, 0.4665, 0.614], ["O", 0.1678, 0.0139, 0.4245], ["P", 0.6098, 0.4269, 0.9048], ["O", 0.1062, 0.2687, 0.7918], ["O", 0.7829, 0.2847, 0.3978], ["O", 0.4228, 0.2863, 0.6135], ["O", 0.6704, 0.5867, 0.6128], ["O", 0.4771, 0.4271, 0.7474], ["O", 0.2725, 0.5353, 0.8647], ["O", 0.8749, 0.2473, 0.4549], ["O", 0.0287, 0.4619, 0.4474], ["P", 0.6136, 0.9105, 0.7764], ["O", 0.4557, 0.2581, 0.6739], ["B", 0.611, 0.1443, 0.7917], ["O", 0.9366, 0.4093, 0.919], ["O", 0.8258, 0.1515, 0.7107], ["O", 0.6822, 0.8956, 0.9502], ["O", 0.1637, 0.1552, 0.994], ["P", 0.2037, 0.5891, 0.5368], ["O", 0.2884, 0.4912, 0.5546], ["O", 0.2633, 0.9949, 0.3671], ["O", 0.1413, 0.6413, 0.3679], ["O", 0.9213, 0.1904, 0.9077], ["O", 0.6253, 0.1244, 0.3712], ["O", 0.9688, 0.4885, 0.3867], ["O", 0.852, 0.0905, 0.6488], ["O", 0.6263, 0.9021, 0.8169], ["O", 0.3265, 0.43, 0.6548], ["P", 0.3476, 0.9213, 0.8419], ["O", 0.5469, 0.3845, 0.8758], ["O", 0.8069, 0.0855, 0.9522], ["O", 0.2553, 0.9237, 0.867], ["O", 0.5772, 0.2064, 0.5724], ["P", 0.7836, 0.31, 0.7847], ["O", 0.0345, 0.0402, 0.548], ["O", 0.8858, 0.0908, 0.4083], ["P", 0.587, 0.0503, 0.5861], ["P", 0.2026, 0.7741, 0.5888], ["O", 0.1361, 0.9485, 0.4844], ["O", 0.5353, 0.5702, 0.391], ["P", 0.9733, 0.2119, 0.4818], ["O", 0.4901, 0.7914, 0.964], ["O", 0.3794, 0.2953, 0.9705], ["P", 0.8848, 0.2187, 0.4155], ["O", 0.7265, 0.3649, 0.6136], ["O", 0.2598, 0.645, 0.5085], ["O", 0.8603, 0.9263, 0.5207], ["P", 0.426, 0.0717, 0.941], ["P", 0.9023, 0.4351, 0.8384], ["O", 0.5526, 0.4239, 0.5822], ["O", 0.6906, 0.3807, 0.7641], ["O", 0.9569, 0.2418, 0.9659]]}, "structure_after_r2scan": {"lattice_angstrom": [[11.361, 0.0, 0.0], [0.0, 11.361, 0.0], [0.0, 0.0, 39.771]], "sites_fractional": [["Ge", 0.9516, 0.991, 0.3618], ["Ge", 0.2378, 0.3314, 0.3745], ["Ge", 0.0259, 0.5432, 0.3511], ["Ge", 0.2395, 0.7378, 0.3541], ["Ge", 0.5037, 0.0246, 0.3545], ["Ge", 0.7116, 0.228, 0.3551], ["Ge", 0.4742, 0.4926, 0.357], ["Ge", 0.7855, 0.7919, 0.3584], ["Ge", 0.1274, 0.3786, 0.3218], ["Ge", 0.3663, 0.1373, 0.32], ["Ge", 0.1254, 0.8936, 0.3278], ["Ge", 0.3724, 0.6261, 0.319], ["Ge", 0.6176, 0.3833, 0.3228], ["Ge", 0.862, 0.1246, 0.3212], ["Ge", 0.6248, 0.8782, 0.323], ["Ge", 0.8771, 0.6487, 0.319], ["Ge", 0.9984, 0.2473, 0.2873], ["Ge", 0.2494, 0.0018, 0.2862], ["Ge", 0.0119, 0.7633, 0.2852], ["Ge", 0.2512, 0.4984, 0.2846], ["Ge", 0.5005, 0.2528, 0.2856], ["Ge", 0.7447, 0.9982, 0.2848], ["Ge", 0.5033, 0.7519, 0.286], ["Ge", 0.7528, 0.5046, 0.2875], ["Ge", 0.125, 0.125, 0.2499], ["Ge", 0.375, 0.375, 0.2499], ["Ge", 0.125, 0.625, 0.2499], ["Ge", 0.375, 0.875, 0.2499], ["Ge", 0.625, 0.125, 0.2499], ["Ge", 0.875, 0.375, 0.2499], ["Ge", 0.625, 0.625, 0.2499], ["Ge", 0.875, 0.875, 0.2499], ["Ge", 0.0, 0.0, 0.2142], ["Ge", 0.25, 0.25, 0.2142], ["Ge", 0.0, 0.5, 0.2142], ["Ge", 0.25, 0.75, 0.2142], ["Ge", 0.5, 0.0, 0.2142], ["Ge", 0.75, 0.25, 0.2142], ["Ge", 0.5, 0.5, 0.2142], ["Ge", 0.75, 0.75, 0.2142], ["Ge", 0.125, 0.375, 0.1785], ["Ge", 0.375, 0.125, 0.1785], ["Ge", 0.125, 0.875, 0.1785], ["Ge", 0.375, 0.625, 0.1785], ["Ge", 0.625, 0.375, 0.1785], ["Ge", 0.875, 0.125, 0.1785], ["Ge", 0.625, 0.875, 0.1785], ["Ge", 0.875, 0.625, 0.1785], ["Ge", 0.0, 0.25, 0.1428], ["Ge", 0.25, 0.0, 0.1428], ["Ge", 0.0, 0.75, 0.1428], ["Ge", 0.25, 0.5, 0.1428], ["Ge", 0.5, 0.25, 0.1428], ["Ge", 0.75, 0.0, 0.1428], ["Ge", 0.5, 0.75, 0.1428], ["Ge", 0.75, 0.5, 0.1428], ["Ge", 0.125, 0.125, 0.1071], ["Ge", 0.375, 0.375, 0.1071], ["Ge", 0.125, 0.625, 0.1071], ["Ge", 0.375, 0.875, 0.1071], ["Ge", 0.625, 0.125, 0.1071], ["Ge", 0.875, 0.375, 0.1071], ["Ge", 0.625, 0.625, 0.1071], ["Ge", 0.875, 0.875, 0.1071], ["Ge", 0.0001, 0.9972, 0.0712], ["Ge", 0.2479, 0.2507, 0.0733], ["Ge", 0.9996, 0.5015, 0.071], ["Ge", 0.2432, 0.7599, 0.0717], ["Ge", 0.5043, 0.9968, 0.0721], ["Ge", 0.7507, 0.2459, 0.0693], ["Ge", 0.5022, 0.4947, 0.0706], ["Ge", 0.7521, 0.753, 0.0709], ["Ge", 0.1225, 0.3694, 0.037], ["Ge", 0.366, 0.1147, 0.0409], ["Ge", 0.1206, 0.8764, 0.0315], ["Ge", 0.3765, 0.637, 0.0408], ["Ge", 0.6216, 0.3658, 0.0302], ["Ge", 0.8638, 0.1035, 0.035], ["Ge", 0.632, 0.8831, 0.0343], ["Ge", 0.874, 0.6253, 0.0348], ["Ge", 0.0153, 0.217, 0.0068], ["Ge", 0.2332, 0.0267, 0.0001], ["Ge", 0.9715, 0.7704, 0.9981], ["Ge", 0.2512, 0.5108, 0.0094], ["Ge", 0.4756, 0.2256, 0.0007], ["Ge", 0.7565, 0.9719, 0.9872], ["Ge", 0.5224, 0.7307, 0.0054], ["Ge", 0.7276, 0.5249, 0.9995], ["O", 0.1559, 0.2749, 0.5389], ["P", 0.0087, 0.3801, 0.7882], ["O", 0.5481, 0.7796, 0.3946], ["P", 0.1533, 0.6698, 0.9586], ["O", 0.0861, 0.2929, 0.8962], ["O", 0.0343, 0.813, 0.582], ["O", 0.7115, 0.3784, 0.9197], ["O", 0.7973, 0.2316, 0.6666], ["O", 0.9999, 0.2713, 0.4958], ["P", 0.1894, 0.0696, 0.3893], ["O", 0.2994, 0.4278, 0.9224], ["P", 0.0258, 0.3201, 0.5337], ["O", 0.2457, 0.8012, 0.5589], ["O", 0.8832, 0.947, 0.6022], ["O", 0.4677, 0.9429, 0.854], ["O", 0.5108, 0.1121, 0.97], ["O", 0.4855, 0.3903, 0.6495], ["O", 0.3914, 0.6242, 0.9109], ["O", 0.5086, 0.6627, 0.8557], ["P", 0.8034, 0.2874, 0.6304], ["O", 0.5326, 0.1932, 0.78], ["P", 0.5476, 0.8582, 0.9399], ["O", 0.5536, 0.9635, 0.5473], ["O", 0.6075, 0.1223, 0.6703], ["O", 0.9952, 0.0363, 0.9503], ["O", 0.2574, 0.1876, 0.3924], ["O", 0.4885, 0.8472, 0.7663], ["O", 0.3632, 0.9981, 0.7995], ["O", 0.778, 0.0559, 0.5611], ["O", 0.3722, 0.5076, 0.9769], ["O", 0.8778, 0.3441, 0.7685], ["P", 0.1797, 0.0428, 0.4649], ["O", 0.3804, 0.3886, 0.3769], ["O", 0.4472, 0.9654, 0.3927], ["O", 0.7433, 0.1772, 0.7881], ["O", 0.9392, 0.2785, 0.5573], ["O", 0.6332, 0.0122, 0.7695], ["O", 0.6465, 0.011, 0.6051], ["P", 0.0228, 0.4106, 0.4167], ["O", 0.5573, 0.7681, 0.9108], ["B", 0.6007, 0.6721, 0.3902], ["O", 0.1776, 0.6171, 0.9222], ["O", 0.1911, 0.6964, 0.614], ["O", 0.6079, 0.0846, 0.8261], ["O", 0.8595, 0.1048, 0.5064], ["O", 0.1363, 0.5568, 0.9812], ["O", 0.156, 0.4011, 0.408], ["O", 0.5137, 0.3976, 0.9409], ["O", 0.8904, 0.3175, 0.8626], ["O", 0.8157, 0.1772, 0.606], ["P", 0.2755, 0.5508, 0.901], ["P", 0.747, 0.1031, 0.6767], ["O", 0.3119, 0.0142, 0.9612], ["P", 0.3595, 0.8743, 0.7779], ["O", 0.2405, 0.1544, 0.4698], ["O", 0.7025, 0.7991, 0.7589], ["O", 0.8566, 0.8555, 0.9837], ["O", 0.071, 0.4576, 0.7651], ["P", 0.5132, 0.6544, 0.8916], ["B", 0.811, 0.4316, 0.9339], ["P", 0.3714, 0.3076, 0.6517], ["P", 0.5311, 0.2978, 0.7558], ["O", 0.6002, 0.5619, 0.9088], ["O", 0.3276, 0.7727, 0.3897], ["O", 0.3542, 0.2831, 0.5537], ["O", 0.0234, 0.0886, 0.4614], ["O", 0.5597, 0.2476, 0.7185], ["P", 0.3839, 0.4045, 0.9523], ["P", 0.4299, 0.8392, 0.4086], ["O", 0.1023, 0.6261, 0.5593], ["O", 0.9814, 0.2736, 0.4081], ["O", 0.2696, 0.8575, 0.7529], ["P", 0.7798, 0.0417, 0.6043], ["O", 0.3474, 0.8075, 0.8144], ["P", 0.8456, 0.993, 0.5327], ["P", 0.6036, 0.9646, 0.8442], ["O", 0.428, 0.9974, 0.6031], ["O", 0.7177, 0.6739, 0.3821], ["O", 0.0965, 0.0262, 0.5994], ["O", 0.2443, 0.7484, 0.9721], ["O", 0.3902, 0.1648, 0.9172], ["B", 0.2506, 0.3435, 0.5469], ["O", 0.7481, 0.3692, 0.8191], ["O", 0.4175, 0.8407, 0.4447], ["P", 0.0117, 0.9481, 0.5843], ["P", 0.9083, 0.1303, 0.9465], ["O", 0.0645, 0.0995, 0.3766], ["O", 0.6174, 0.626, 0.9865], ["O", 0.7959, 0.5206, 0.8643], ["P", 0.9594, 0.3021, 0.8965], ["O", 0.8053, 0.4988, 0.9616], ["O", 0.462, 0.0416, 0.7156], ["O", 0.0376, 0.4552, 0.5278], ["P", 0.5066, 0.1418, 0.6975], ["O", 0.4781, 0.9628, 0.9249], ["O", 0.674, 0.9511, 0.8745], ["O", 0.9448, 0.4661, 0.818], ["O", 0.0273, 0.7212, 0.9571], ["P", 0.4427, 0.2644, 0.5821], ["O", 0.885, 0.3822, 0.6254], ["P", 0.5787, 0.4232, 0.6211], ["O", 0.1842, 0.0081, 0.4237], ["P", 0.5921, 0.4222, 0.9064], ["O", 0.0494, 0.2725, 0.8048], ["O", 0.7655, 0.2759, 0.3972], ["O", 0.3731, 0.243, 0.6151], ["O", 0.6223, 0.5416, 0.6208], ["O", 0.4355, 0.3808, 0.7565], ["O", 0.2479, 0.5302, 0.8664], ["O", 0.8452, 0.2114, 0.4536], ["O", 0.9904, 0.4464, 0.4502], ["P", 0.6229, 0.8786, 0.7755], ["O", 0.4082, 0.203, 0.6748], ["B", 0.6263, 0.1126, 0.7908], ["O", 0.9172, 0.4073, 0.9199], ["O", 0.7785, 0.0709, 0.7106], ["O", 0.6664, 0.8929, 0.9524], ["O", 0.1494, 0.1539, 0.9935], ["P", 0.1486, 0.5461, 0.5306], ["O", 0.2468, 0.4623, 0.5479], ["O", 0.2421, 0.9887, 0.3633], ["O", 0.1375, 0.6308, 0.3695], ["O", 0.8892, 0.1885, 0.9107], ["O", 0.6116, 0.123, 0.3703], ["O", 0.9593, 0.4786, 0.3876], ["O", 0.7858, 0.0247, 0.6469], ["O", 0.6258, 0.8679, 0.8161], ["O", 0.262, 0.3654, 0.6588], ["P", 0.3457, 0.9298, 0.835], ["O", 0.5393, 0.3722, 0.8768], ["O", 0.7801, 0.0918, 0.9571], ["O", 0.2489, 0.9511, 0.8577], ["O", 0.5307, 0.1711, 0.5735], ["P", 0.7608, 0.3074, 0.7836], ["O", 0.9771, 0.9845, 0.5464], ["O", 0.8661, 0.079, 0.4023], ["P", 0.5271, 0.0113, 0.5802], ["P", 0.1593, 0.739, 0.5802], ["O", 0.1706, 0.9342, 0.4836], ["O", 0.5389, 0.5688, 0.391], ["P", 0.9383, 0.163, 0.4804], ["O", 0.4702, 0.8027, 0.9673], ["O", 0.3576, 0.2954, 0.9735], ["P", 0.8643, 0.2044, 0.4139], ["O", 0.6664, 0.3163, 0.6237], ["O", 0.1852, 0.5944, 0.4988], ["O", 0.8013, 0.8914, 0.5151], ["P", 0.4152, 0.0748, 0.9419], ["P", 0.8448, 0.4315, 0.8421], ["O", 0.5079, 0.3853, 0.5872], ["O", 0.6603, 0.3603, 0.7619], ["O", 0.9375, 0.245, 0.968]]}, "definitions": "The barrier for holes is the channel's valence edge less the insulator's, and that for electrons is the insulator's conduction edge less the channel's. By our own rule, the glass's valence edge passes over one filled level for every 20 anions, which in oxides usually puts it 0.2 to 0.7 eV under the highest, and with nitrogen can put it further. Its conduction edge passes over up to as many empty levels that are spread over fewer than ten atoms.", "run_times": ["r²SCAN and HSE06 on the channel's crystal in our DFT code (8 atoms): 44 s on 16 vCPUs (Intel Xeon).", "melt, quench and vibrations of the glass with PET-MAD, 6 runs (109 atoms): 2,769 to 3,545 s each on 4 vCPUs (AMD EPYC).", "r²SCAN relaxation of the glass in our DFT code, 5 runs (109 atoms): 585 to 1,845 s each on 16 vCPUs (AMD EPYC, Intel Xeon).", "levels of the glass in our DFT code, once with HSE06 and twice with dielectric-dependent PBE0, 5 runs (109 atoms): 256 to 562 s each on 16 vCPUs (AMD EPYC, Intel Xeon).", "r²SCAN relaxation of the glass in our DFT code, with no result: 3,229 s on 16 vCPUs (Intel Xeon).", "melt and quench of the insulator on the channel with PET-MAD, 10 runs (240 atoms): 537 to 1,461 s each on 16 vCPUs (AMD EPYC, Intel Xeon).", "r²SCAN relaxation of the stack in our DFT code, 10 runs (240 atoms): 346 to 1,359 s each on 16 vCPUs (AMD EPYC, Intel Xeon)."]}